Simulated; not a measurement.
{"formula": "Sr2YRuO6", "space_group": "P2_1/c", "property": "band gap", "method": {"name": "HSE06, without phonons or spin–orbit coupling", "program": "dft", "known_error": "In our one test on a magnet of a 4d or 5d metal HSE06's gap was about 2 eV wider than the measured one, and in 44 magnetic insulators of 3d metals it missed by 0.7 eV on average."}, "notes": ["Coordinates of k are in the reciprocal axes of the conventional cell.", "The remaining notes are on the crystal's structure and ground state.", "r²SCAN can choose the wrong magnetic order, or give one to a crystal that really has none."], "caution": "The crystal's structure or ground state is in some doubt; see the notes after the results.", "structure": {"cell": {"a": 5.767, "b": 5.808, "c": 9.97, "beta": 124.98}, "sites": [["Sr", "4e", 0.2584, 0.0339, 0.7507], ["Y", "2a", 0, 0, 0], ["Ru", "2d", 0.5, 0, 0.5], ["O", "4e", 0.1944, 0.0176, 0.2667], ["O", "4e", 0.2694, 0.6998, 0.0375], ["O", "4e", 0.3425, 0.2302, 0.0394]], "relaxed_in": "r²SCAN", "starting_structure": "a calculated one from the Materials Project"}, "values": {"band_gap_eV": 2.39, "gap_type": "indirect", "valence_top_at": "zone-boundary point k = (0.5, 0.5, 0)", "conduction_bottom_at": "zone-boundary point k = (0, 0, 0.5)", "least_direct_gap_eV": 2.56, "least_direct_gap_at": "zone-boundary point k = (0, 0, 0.5)"}, "ground_state": {"method": "r²SCAN", "program": "dft", "energy_above_hull_meV_per_atom": 0, "band_gap_eV": 1.1, "magnetic_order": "antiferromagnetic"}, "notes_on_the_results": {"notes": ["The remaining notes are on the crystal's structure and ground state.", "The ground state leaves out spin–orbit coupling, which is strong on Ru, and can change or remove the moments, and with them the order and any gap."]}, "run_times": {"this_property": ["HSE06 single point with band energies (20 atoms, 30 k-points, bands at 4 k-points, spin-polarised): 6.3 min on 16 vCPUs (AMD EPYC)."]}}